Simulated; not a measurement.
{"formula": "EuPd2", "space_group": "Fd-3m", "property": "electric field gradients and quadrupole couplings", "method": {"name": "r²SCAN", "program": "our DFT code", "known_error": "In our tests on 74 crystals, none a known magnet or with a U, 83 quadrupole couplings lay typically 10% from the measured ones, but small ones can be far off, and in four salts with nearly degenerate d orbitals Fe's Mössbauer splittings were mostly 1.6 to 3 times too large."}, "notes": ["The gradients are for atoms at rest. Vzz is the tensor's principal value of largest size. A coupling is the size of eQVzz/h, for the isotope's tabulated quadrupole moment Q (Stone, IAEA, INDC(NDS)-0833, 2021).", "Spin–orbit coupling is left out, which can move the gradients at and beside Eu. In our tests it moved some heavy elements' by next to nothing, and Bi's in Bi₂Se₃ by over half.", "The gradient at Pd is what is left of large parts that cancel. In our repeats of gradients over 0.3 × 10²¹ V/m² that passed our other checks, our DFT code's and VASP's sizes differed by over a quarter at 3 of 36 sites of Pd and 12 of 55 of Pt.", "The gradients are those of the magnetic state, whose order, uneven filling of the orbitals or slight distortion can give a site a gradient or an asymmetry that the structure's symmetry forbids. Where it makes a site's atoms differ, the largest is given. An NQR line leaves out the hyperfine field of that order, which would split it.", "The remaining notes are on the crystal's structure and ground state.", "r²SCAN puts Eu's filled 4f levels too high, which narrows the gap of a compound of divalent Eu or closes it, and its volume can be 5% too small.", "r²SCAN can choose the wrong magnetic order in a metal."], "values": {"sites": {"Eu": {"Vzz_1e21_V_per_m2": 0.0}, "Pd": {"Vzz_1e21_V_per_m2": -12.1, "asymmetry": 0.0, "Vzz_axis": "along ⟨111⟩", "isotope": "105Pd", "quadrupole_coupling_size_MHz": 193, "highest_NQR_line_MHz": 58.0}}}, "structure": {"origin_choice": 2, "cell": {"a": 7.762}, "sites": [["Eu", "8a", 0.125, 0.125, 0.125], ["Pd", "16d", 0.5, 0.5, 0.5]], "relaxed_in": "r²SCAN", "starting_structure": "a calculated one from the Materials Project"}, "ground_state": {"method": "r²SCAN", "program": "our DFT code", "energy_above_hull_meV_per_atom": 0, "magnetic_order": "ferromagnetic"}, "notes_on_the_results": {"notes": ["Among the atoms of Pd, Vzz lies along 4 different directions.", "By Löwdin's projections, Pd's d orbitals hold 9.34 electrons, and dxy + dx²−y² − (dxz + dyz)/2 − dz² is +0.05, with z along the axis of Vzz. These counts move charge from anions to cations, so they compare only between sites with like neighbours, and to about 0.03 electron. A positive imbalance makes Vzz more positive, but uneven p orbitals, which aren't counted, often outweigh it."]}, "run_times": {"this_property": ["Our DFT code, r²SCAN single point with electric field gradients (6 atoms, 15×15×15 k-mesh, spin-polarised): 26 s on 16 vCPUs (AMD EPYC).", "Our DFT code, r²SCAN single point with electric field gradients (6 atoms, 12×12×12 k-mesh, spin-polarised): 41 s on 4 vCPUs (AMD EPYC).", "Our DFT code, r²SCAN single point (6 atoms, 9×9×9 k-mesh, spin-polarised): 30 s on 4 vCPUs (AMD EPYC).", "Together these used 12 vCPU-minutes."]}}